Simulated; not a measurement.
{"material": "amorphous Ge₅₀Zn₄₀Al₁₀ oxide", "nominal_atomic_percent": {"Al": 3.92, "Ge": 19.61, "O": 60.78, "Zn": 15.69}, "how_its_cells_were_made": "The learned potential PET-MAD-S 1.6 cooled 6 melts of about 102 atoms (starting temperature 2900 to 3600 K) at 64 to 80 K/ps, with its pressure corrected to DFT's, to 45% of their starting temperature, and then to 300 K in a few ps. VASP, in r²SCAN+rVV10 without spin, then relaxed each glass's atoms and volume at 0 K. Springs kept the hot anions from pairing. So fast a quench leaves more disorder than a real glass has, and the composition may really crystallise or unmix.", "cell": "Number 2 of 6. One cell's values scatter about the glass's.", "atoms_in_the_cell": {"Al": 4, "Ge": 20, "O": 62, "Zn": 16}, "structure": {"method": "A learned potential's quench, last relaxed in r²SCAN+rVV10 by our DFT code.", "cubic_cell_side_angstrom": 10.897, "positions_angstrom": {"Al": [[1.49, 0.57, 7.59], [9.55, 1.44, 6.95], [3.82, 1.34, 6.05], [5.62, 1.94, 0.57]], "Ge": [[9.2, 9.64, 5.21], [2.78, 9.43, 6.09], [3.49, 4.24, 0.78], [2.91, 4.4, 6.32], [8.39, 1.36, 1.06], [0.39, 10.8, 1.61], [2.66, 8.95, 2.68], [6.15, 8.1, 8.76], [9.15, 8.39, 10.02], [4.56, 7.12, 0.37], [3.82, 7.01, 4.78], [6.75, 2.22, 6.77], [9.88, 4.88, 2.76], [7.68, 2.7, 3.76], [9.54, 3.88, 10.45], [4.58, 0.48, 3.02], [8.79, 4.51, 6.11], [6.31, 9.11, 3.91], [7.33, 7.18, 1.42], [0.4, 5.03, 7.97]], "O": [[10.11, 3.93, 1.24], [10.76, 6.39, 2.91], [3.35, 4.51, 2.51], [5.84, 6.05, 1.17], [8.86, 7.96, 0.85], [1.47, 9.66, 7.29], [8.17, 4.82, 10.05], [7.09, 7.76, 3.09], [1.37, 6.5, 7.97], [9.59, 10.82, 1.11], [8.9, 4.02, 4.13], [4.08, 5.08, 7.44], [9.87, 9.46, 3.66], [9.06, 10.04, 9.46], [4.68, 8.66, 4.3], [6.22, 7.37, 7.18], [4.78, 1.96, 2.16], [5.17, 1.78, 7.29], [5.99, 10.33, 2.63], [1.45, 3.89, 7.13], [6.35, 3.8, 3.62], [9.31, 2.08, 10.51], [5.93, 9.83, 8.89], [6.26, 8.24, 0.31], [4.01, 10.49, 6.69], [7.93, 1.31, 7.76], [10.81, 1.06, 8.09], [9.81, 5.59, 7.17], [9.92, 0.31, 5.64], [4.63, 7.39, 9.44], [3.68, 3.1, 5.45], [3.3, 5.86, 0.11], [7.39, 1.75, 5.21], [8.54, 1.51, 2.83], [3.17, 10.63, 2.35], [7.0, 0.52, 0.24], [4.57, 0.7, 10.66], [9.6, 8.55, 6.53], [10.67, 7.8, 9.58], [7.39, 9.58, 5.2], [0.74, 1.1, 2.81], [2.21, 3.06, 0.5], [1.01, 9.13, 1.92], [4.94, 3.55, 0.02], [9.67, 3.08, 6.49], [3.82, 8.51, 1.18], [0.05, 4.21, 9.47], [7.84, 7.6, 9.08], [7.95, 5.97, 5.51], [1.09, 0.36, 0.08], [3.34, 7.77, 6.36], [0.49, 4.03, 3.41], [7.1, 3.97, 6.84], [5.2, 5.94, 4.77], [7.17, 2.77, 1.09], [2.0, 1.1, 5.99], [4.73, 0.93, 4.63], [2.56, 5.64, 5.12], [2.74, 1.07, 8.66], [8.17, 5.66, 2.17], [2.04, 9.59, 4.48], [2.78, 7.28, 3.31]], "Zn": [[1.71, 5.53, 3.33], [0.27, 8.19, 7.78], [3.25, 6.66, 8.22], [4.47, 3.47, 3.67], [8.23, 7.29, 6.95], [4.47, 0.23, 8.59], [10.41, 0.5, 9.87], [10.19, 8.09, 2.43], [5.42, 9.99, 0.54], [6.74, 4.49, 0.36], [7.45, 0.12, 9.23], [5.83, 5.51, 6.62], [2.69, 1.37, 10.55], [6.94, 5.71, 3.83], [0.81, 0.43, 4.61], [1.0, 2.88, 2.0]]}}, "density": {"method": "The volume that VASP's r²SCAN+rVV10 gave after the learned potential's quench.", "known_error": "It was 4% from the measured density (root mean square) in 45 oxide glasses and dense films.", "g_per_cm3": 4.62}, "thermal_conductivity": {"method": "Calculated by the harmonic theory of Allen and Feldman, in r²SCAN+rVV10 without spin, by our plane-wave PAW DFT code. That relaxed the cell's atoms again at its volume, to 0.003 eV/Å, and found its force constants by perturbation theory, at 500 eV and Γ. They were interpolated to 4×4×4 wavevectors, with the long-ranged forces of the Born charges. A mode's diffusivity sums its couplings to the others by the heat flux, and we gave that sum's delta function a Gaussian's standard deviation of 1.1 meV, which is four spacings of the lower half of the modes. The modes have Bose–Einstein statistics, and the structure is frozen at every temperature. Anharmonicity, the long free paths of sound waves, any electrons' heat and a film's interfaces are left out.", "known_error": "It usually reads low, and it failed its check on films. For about 55 bulk oxide glasses at room temperature, it gave a median 0.8 of the measured value, and 0.65 to 1.1 for eight in ten. About a quarter of those were measured as diffusivities, which we multiplied by our own heat capacities. For 19 oxide and nitride films the median was 0.8 too, but that range was 0.5 to 1.6, and it predicted the changes between one laboratory's films no better than assuming none. In–Zn and In–Ga–Zn oxides read 0.45 to 0.75, and no oxide of Hf or Zr could be checked. Other temperatures are nearly unchecked, and the cold values can be much lower still, as Si₃N₄'s was at 100 K.", "at_300_k_w_per_m_k": 0.708, "along_x_y_and_z_at_300_k_w_per_m_k": [0.76, 0.707, 0.657], "by_temperature_w_per_m_k": {"100 K": 0.412, "150 K": 0.534, "200 K": 0.613, "250 K": 0.668, "300 K": 0.708, "400 K": 0.758, "500 K": 0.787, "600 K": 0.805}}, "dielectric_response": {"method": "Perturbation theory in r²SCAN+rVV10 by our DFT code, on a shifted 2×2×2 mesh, with the ions' part from the harmonic modes at Γ. One soft mode can dominate that part in a cell.", "known_error": "These weren't themselves checked against measurements. In 356 oxide cells both constants were a median 2% above those of a method in VASP, whose static constant erred by about 25% against measured oxides. That one was 1.6 to 1.8 times too high for five of nine films with much La or Zr, and only 0.4 to 0.6 of the four highest measured constants, those of Nb₂O₅, SrTa₂O₆, LaLuO₃ and a bismuth borate.", "electronic_dielectric_constant": 3.28, "static_dielectric_constant": 10.4, "mean_born_charges_e": {"Al": 2.81, "Ge": 3.4, "O": -1.84, "Zn": 2.16}}, "run_times": ["r²SCAN+rVV10 relaxation, perturbation theory with a field and Allen–Feldman sums in our DFT code (102 atoms): 628 s on 16 vCPUs (AMD EPYC)."]}